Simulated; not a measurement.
{"formula": "Ti2TaZn", "space_group": "P4/mmm", "property": "plasma frequency and Fermi velocity", "method": {"name": "r²SCAN", "program": "The DFT code and BoltzTraP2 26.3.1", "known_error": "In our tests on 28 metals, its plasma frequencies missed the measured ones by 13% in the median and were mostly too high, most of all in the magnets Fe and FeSn, at 1.7 and 2.6 times the measured."}, "notes": ["BoltzTraP2 interpolated the bands from 338 irreducible k-points. The sums over the Fermi surface are at 300 K, without spin–orbit coupling. The plasma frequency is Drude's, unscreened. All electrons are taken to have one mean free path λ, which isn't calculated. Correlations that make electrons heavier are left out.", "These are the figures of the magnetic order that is given, and can change much with that order.", "The remaining notes are on the crystal's structure and ground state.", "r²SCAN can give a metal moments that are too large, or that the real one lacks, and can choose the wrong order."], "values": {"plasma_frequency_eV": 3.05, "rms_fermi_velocity_1e5_m_per_s": 2.96, "resistivity_times_mean_free_path_1e-16_ohm_m2": 17.4, "lowest_plasma_frequency_eV": 1.61, "highest_plasma_frequency_eV": 3.55, "resistivity_times_mean_free_path_along_best_axis_1e-16_ohm_m2": 13.1, "resistivity_times_mean_free_path_along_worst_axis_1e-16_ohm_m2": 51.3}, "structure": {"cell": {"a": 3.29, "c": 6.203}, "sites": [["Ti", "2g", 0, 0, 0.2535], ["Ta", "1c", 0.5, 0.5, 0], ["Zn", "1d", 0.5, 0.5, 0.5]], "relaxed_in": "r²SCAN", "starting_structure": "a calculated one from the Alexandria database"}, "ground_state": {"method": "r²SCAN", "program": "dft", "energy_above_hull_meV_per_atom": 41, "magnetic_order": "antiferromagnetic"}, "notes_on_the_results": {"notes": ["The plasma frequency is 3.55 eV in the ab plane and 1.61 along c, with a root mean square of 3.05. On their own k-mesh, these sums have 0.68 states per eV and atom at the Fermi level.", "The resistivity times λ is 13.1 × 10⁻¹⁶ Ω m² in the ab plane and 51.3 along c, with a harmonic mean of 17.4."]}, "run_times": {"this_property": ["r²SCAN single point with band energies, 5 runs (8 atoms, 1,728 k-points, spin-polarised): from 15 s (bands at 65 k-points) to 33 s (bands at 320 k-points) on 16 vCPUs (AMD EPYC), summing to 2.1 min.", "BoltzTraP2, band interpolation and Boltzmann transport, 3 runs (8 atoms): from 6 s (14 bands, 65 irreducible k-points) to 7 s (16 bands, 153 irreducible k-points) on 4 vCPUs (AMD EPYC), summing to 19 s.", "Together these used 34 vCPU-minutes."]}}